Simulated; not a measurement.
{"formula": "BaIn3Bi2", "space_group": "C2/m", "property": "Bader charges", "method": {"name": "r²SCAN+rVV10, with Bader's analysis of the density", "program": "our DFT code", "known_error": "In our tests on over 100 crystals, our DFT code's and VASP's mean charges of an element differed by 0.01 e in the median, and by about 0.3 e at most, in perchlorates, where our DFT code's match a calculation with all the electrons."}, "notes": ["Sites are numbered by element in the order of the structure's list, and are given only where an element's atoms differ by 0.05 e or more.", "A Bader charge is not an oxidation state: in a salt it's usually smaller, and in an alloy it also counts how the atoms share the space.", "Our own script averages the atoms' charges, and gives any maximum of the density on a bond between two like atoms of a non-metal or metalloid to those atoms.", "Electrons between the atoms, as in an electride, count as an atom's unless the density has a maximum there.", "The values leave out spin–orbit coupling."], "values": {"mean_charges_e": {"Ba": 1.22, "In": 0.07, "Bi": -0.72}, "charges_of_unlike_sites_e": {"In1": 0.14, "In2": 0.09, "In3": -0.02, "Bi1": -0.68, "Bi2": -0.75}, "mean_basin_volumes_Å3": {"Ba": 30.1, "In": 27.5, "Bi": 40.5}}, "structure": {"cell": {"a": 18.57, "b": 4.609, "c": 10.177, "beta": 117.2}, "sites": [["Ba", "4i", 0.1233, 0, 0.2279], ["In", "4i", 0.0536, 0, 0.6962], ["In", "4i", 0.2852, 0, 0.1154], ["In", "4i", 0.4266, 0, 0.5386], ["Bi", "4i", 0.2026, 0, 0.6498], ["Bi", "4i", 0.443, 0, 0.0911]], "relaxed_in": "r²SCAN+rVV10", "starting_structure": "a calculated one from the Alexandria database"}, "ground_state": {"method": "r²SCAN+rVV10", "program": "our DFT code", "energy_above_hull_meV_per_atom": 91, "magnetic_order": "none"}, "notes_on_the_results": {"notes": ["The remaining notes are on the crystal's structure and ground state.", "Another structure of this formula, one from Alexandria in space group C2/m too but with its atoms arranged differently, lies 30 meV per atom below the crystal."]}, "run_times": {"this_property": ["Our DFT code, r²SCAN+rVV10 single point with Bader charges (12 atoms, 225 k-points): 36 s on 16 vCPUs (Intel Xeon)."]}}